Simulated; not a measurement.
{"formula": "Ra2YWO6", "space_group": "R-3m", "property": "altermagnetism and spin splitting", "method": {"name": "r²SCAN+U (U = 3 eV on W)", "program": "dft", "known_error": "Its classing of a given order agreed with a second analysis for all 137 antiferromagnets in our tests, so it is as sure as the calculated order and structure."}, "notes": ["These values belong to the calculated collinear order, which may well not be the real one, and another order would have others.", "The values leave out spin–orbit coupling.", "The remaining notes are on the crystal's structure and ground state.", "Nearly all the compounds of Ra from which the hull is built are copies of like elements' compounds, so a missing competing phase is likelier than usual.", "The gap in r²SCAN+U may be too narrow, but a U on Mo or W can also open a gap in a crystal that is really a metal.", "The magnetic orders were compared without spin–orbit coupling, which is strong on W, and can change which is lowest.", "r²SCAN+U can choose the wrong magnetic order, or give one to a crystal that really has none.", "A U can give moments to a compound with one d electron that really has none, as it does the metal SrVO₃, and VO₂, whose ions really pair.", "With a U, an order of the d orbitals can distort a crystal far more than it really does."], "caution": "The crystal's structure or ground state is in some doubt; see the notes after the results.", "structure": {"cell": {"a": 6.048, "c": 14.553}, "sites": [["Ra", "6c", 0, 0, 0.2514], ["Y", "3a", 0, 0, 0], ["W", "3b", 0, 0, 0.5], ["O", "18h", 0.1574, 0.8426, 0.5768]], "relaxed_in": "r²SCAN+U (U = 3 eV on W)", "starting_structure": "a guess, made by putting other elements into another crystal's structure, with its cell estimated from like compounds, by learned potentials and a fit to DFT's volumes"}, "values": {"is_altermagnet": false, "largest_spin_moment_within_a_sphere_μB": 0.45}, "ground_state": {"method": "r²SCAN+U", "program": "dft", "energy_above_hull_meV_per_atom": 0, "magnetic_order": "antiferromagnetic"}, "notes_on_the_results": {"notes": ["In the calculated order, spins are opposed in 1/3 of the W–W pairs at 5.98 Å and in 2/3 at 6.05 Å. The real crystal's pattern can be another.", "It isn't an altermagnet, since a translation takes one spin's atoms to the other's, which makes the two spins' bands the same at every k-point. None of the orders that were searched is one.", "The remaining notes are on the crystal's structure and ground state.", "The crystal's relaxation began in space group Fm-3m with 10 atoms in the primitive cell, and didn't keep that symmetry.", "The lowest calculated mixture of competing phases rests on the fitted energy of W, with which that metal's compounds are usually off by 0.1 eV for each of its atoms, and seldom by over 0.3. Alloys and other metal-rich compounds of W are left out in r²SCAN+U, and one of them might lower the mixture."]}}